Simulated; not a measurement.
{"formula": "Y2NBrCl2", "space_group": "C2/m", "property": "spin–orbit splittings at the band edges", "method": {"name": "r²SCAN with spin–orbit coupling", "program": "dft", "known_error": "In our tests on 11 semiconductors with no atom heavier than tellurium, r²SCAN's split-off energies were typically 5% under the measured ones (in Carrier and Wei, arXiv:cond-mat/0403409), while its gaps are usually too narrow, and its spin splittings have had only one test against measurement (Sakano et al., arXiv:1205.3005)."}, "notes": ["The bands, and so the gap, were made self-consistent with spin–orbit coupling, with no atom moved.", "The crystal has an inversion, which with time reversal keeps every level twofold, so no band's spins are split.", "Coordinates of k are in the reciprocal axes of the conventional cell.", "The remaining notes are on the crystal's structure and ground state.", "The gap of a halide in r²SCAN+rVV10 is typically 25 to 35% too narrow, by our tests."], "caution": "The crystal's structure or ground state is in some doubt; see the notes after the results.", "values": {"r²SCAN_gap_without_the_coupling_eV": 2.28, "r²SCAN_gap_with_the_coupling_eV": 2.28, "valence_top_at": "zone-boundary point k = (0.5, 0.5, 0)", "conduction_bottom_at": "zone-boundary point k = (1, 0, 0)", "valence_spin_splitting_meV": 0, "valence_spin_splitting_coefficient_α_eV_Å": 0, "conduction_spin_splitting_meV": 0, "conduction_spin_splitting_coefficient_α_eV_Å": 0}, "structure": {"cell": {"a": 16.51, "b": 3.815, "c": 11.035, "beta": 123.2}, "sites": [["Y", "4i", 0.0837, 0, 0.4587], ["Y", "4i", 0.3611, 0, 0.2085], ["N", "4i", 0.0776, 0, 0.6556], ["Br", "4i", 0.2633, 0, 0.3697], ["Cl", "4i", 0.164, 0, 0.0027], ["Cl", "4i", 0.456, 0, 0.7437]], "relaxed_in": "r²SCAN+rVV10", "starting_structure": "a calculated one from the Open Quantum Materials Database"}, "ground_state": {"method": "r²SCAN+rVV10", "program": "dft", "energy_above_hull_meV_per_atom": 21, "magnetic_order": "none"}, "notes_on_the_results": {"notes": ["Without the coupling, neither edge is a threefold level that lies clear of the other bands, so no split-off energy is given.", "The remaining notes are on the crystal's structure and ground state.", "The crystal's strongest bonds, judged by their lengths, formed layers before its relaxation, and now form a three-dimensional network."]}, "run_times": {"this_property": ["r²SCAN single point, 2 runs (12 atoms): 7 s (36 k-points) and 13 s (144 k-points) on 4 vCPUs.", "r²SCAN single point with band energies (12 atoms, 36 k-points, bands at 60 k-points): 4 s on 16 vCPUs (AMD EPYC).", "r²SCAN single point with band energies (12 atoms, 36 k-points, bands at 17 k-points): 9 s on 4 vCPUs (AMD EPYC).", "r²SCAN+SOC single point with band energies (12 atoms, 36 k-points, with a search for the band edges over many further k-points): 18 s on 16 vCPUs (Intel Xeon).", "Together these used 7.8 vCPU-minutes."]}}